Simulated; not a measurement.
{"formula": "CdSiP2", "space_group": "I-42d", "property": "the optical frequencies, with the atoms that move in each", "method": {"name": "lattice dynamics at Γ, starting from the crystal as relaxed in PBE", "program": "our DFT code", "run_in": "PBE", "as_run": ["Our DFT code calculated the vibrations at Γ by perturbation theory in PBE, for the relaxed crystal."], "in_general": "The harmonic frequencies at the zone centre of the primitive cell are calculated in the ground state's own method and magnetic order, for a metal or an insulator. They leave out the longitudinal shift, anharmonicity and the rest of the zone, so they can't show that a crystal is stable. Against 15 or more crystals' measurements, r²SCAN's and HSE06's highest frequency was typically 2 or 3% off, more if soft. Our DFT code gives the force constants, or VASP the forces on displaced atoms, from which our own scripts take them. The scripts impose the crystal's symmetry and the acoustic sum rule, and find the modes."}, "notes": ["Our DFT code calculated the vibrations at Γ by perturbation theory in PBE, for the relaxed crystal."], "values": {"lowest_optical_vibration_at_Γ_in_cm⁻¹": 66, "highest_vibration_at_Γ_without_the_longitudinal_shift_in_cm⁻¹": 459}, "structure": {"cell": {"a": 5.725, "c": 10.578}, "sites": [["Cd", "4a", 0, 0, 0], ["Si", "4b", 0, 0, 0.5], ["P", "8d", 0.2956, 0.25, 0.125]], "relaxed_in": "PBE", "starting_structure": "a calculated one from the Open Quantum Materials Database"}, "notes_on_the_results": {"notes": ["Optical vibrations at Γ in cm⁻¹, each with the element that has the largest share of its kinetic energy: 66 (×2, 83% Cd), 84 (93% Cd), 104 (37% Cd), 146 (×2, 35% Cd), 238 (×2, 50% P), 270 (×2, 86% P), 283 (100% P), 285 (85% P), 301 (62% P), 308 (100% P), 363 (100% P), 425 (67% Si), 428 (×2, 61% Si), 458 (55% P), 459 (×2, 54% Si). In a polar crystal these are the transverse frequencies.", "Each element's frequency in cm⁻¹, if one of its atoms moved in every primitive cell, all in step, with the other atoms held, as a root mean square over sites and directions: Cd 115, Si 356 and P 309. The root mean square of all the frequencies at Γ, with the three acoustic ones as zero, is 288 cm⁻¹."]}, "run_times": {"this_calculation": ["Our DFT code, PBE DFPT Γ-point phonons with their ground state (8 atoms, 147 k-points): 15 s on 16 vCPUs (AMD EPYC)."]}}